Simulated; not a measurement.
{"what": "the P 2p and O 1s XPS lines at a defect", "defect": "a dangling bond on Si, backed by three O", "passivant": "P in place of the Si", "place": "4.3 Å into the amorphous SiO₂ from interface 2, strained Si₀.₇₅Ge₀.₂₅(110) under SiO₂", "stack": "SiO₂ on strained Si₀.₇₅Ge₀.₂₅(110)", "series": ["XPS lines: one dangling bond's passivants (at H127, a dangling bond on Si, backed by three O) in a stack of SiO₂ on strained Si₀.₇₅Ge₀.₂₅(110), by the passivant", "XPS lines: P in place of the Si on the dangling bonds in a stack of SiO₂ on strained Si₀.₇₅Ge₀.₂₅(110)", "XPS lines: P in place of the X (X is the site's own atom), at the dangling bond that H127 leaves in a stack of SiO₂ on Si(110), and in stacks of the same bonding, by the channel's share of Ge"], "model": "The clean cell has 231 atoms and is 10.9 × 11.5 Å in the plane. It repeats 19 Å of Si₀.₇₅Ge₀.₂₅ and 12 Å of amorphous SiO₂, with no vacuum. In the plane the Si₀.₇₅Ge₀.₂₅ has r²SCAN's lattice constant of Si (a = 5.444 Å). The alloy has its share of Ge in each plane, at random, but its atoms that bond to the film's anions are all Si, and so are those that bear H. Its band edges are those of a 16-atom cell, which in r²SCAN lay within 0.06 eV (about 10% of the gap) of the mean of six random 64-atom ones. The film is one small, fully bonded network of about 2.3 g/cm³, which stands in for the glass. The channel's atoms with one, two and three bonds to O number 10, 1 and 0 at interface 1, and 10, 0 and 0 at interface 2. The cell has the bonds of a model of SiO₂ on Si(110). That is one of 48 networks that were annealed by switching bonds under a model of springs, with six H atoms on chosen sorts of site. The learned potential PET-MAD relaxed the lowest, and r²SCAN chose among eight for a low energy, a clean gap, a small field in the channel and a usual density. The cell was aged until 47 anneals and pushes with PET-MAD proposed nothing that r²SCAN put 0.01 eV lower. r²SCAN then relaxed its atoms and its period. A real interface has many local structures, and this is only one.", "method": "XPS binding energies by ΔSCF in VASP 6.6.1, with plane waves to 420 eV and PAW potentials, in the screened hybrid HSE06, the meta-GGA r²SCAN and the GGA PBEsol, each self-consistent. A binding energy is the total energy with one core electron taken from one atom, less the ground state's, with the atoms held. The valence electrons relax about the hole. The hole is spherical and has no spin, and the other core electrons are frozen, so there are no multiplets, spin–orbit splittings, satellites or widths. The structures were relaxed beforehand in our DFT code's HSE06. The runs have the one k-point (¼, ¼, ¼). The electron leaves the cell, and the hole's periodic images are removed by this study's own solution of Komsa and Pasquarello's model, with the layers' calculated optical permittivities. That leaves a lone hole at its nearest interface, with the thick layer on each side going on for ever, and with any layer of under 8.5 Å between them as it is. No layer has free carriers. The defect has the lowest form that a search found near its site, from starts that were built by rule or proposed by learned potentials. It's named as it was built, and its bonds show what it became. Only a few of the added and near atoms have a hole. Most near ones were picked for a bond to an added atom or for the largest change of their potential in our DFT code, so they aren't typical. Each charge has the spin that a search for lower electronic states found in our DFT code, and keeps it with the hole. Of the charges that stayed at the defect, those given are up to three that HSE06 has lowest as the Fermi level crosses the gap of Si₀.₇₅Ge₀.₂₅, with the one at its top, and the neutral one of a bare O vacancy. None under −4 was tried, and those over +4 only for some impurities and added protons. The defect's own images are removed by that model too, with static permittivities, and its cell is lined up with the clean stack at the far atoms. The PAW files are Ge_d_GW, H, O, P_GW and Si_GW. VASP's warning from BRMIX comes once, as a charged cell's run starts from neutral atoms' densities, and is harmless there. Where mixing didn't settle, a run went on by direct minimisation, and any error from FEXCP is that first try's.", "known_errors": "Against measurements, this study's HSE06 values (r²SCAN's at metals) were off on average by 0.32 eV (28.4%) in 55 shifts of atoms at interfaces or defects (with the right sign in 50 of the 51 of 0.3 eV or more), 0.33 eV (12.1%) in 16 shifts between layers (with the right sign in 16 of the 16 of 0.3 eV or more) and 0.42 eV (42% of a typical shift of 1 eV) in 38 lines counted from another element's or from a metal's Fermi level. Our marks are 25% with nine right signs in ten for each of the first two groups, and 0.5 eV for the third. By those, the first misses. Without GeO₂'s values, whose miss led us to change Ge's PAW file, the first group was 0.29 eV (26.6%) off, and the first misses. 49 more measured values have no calculated one. A measured peak's assignment to a bonding is itself often inferred, and some were measured on another shell, as Ga's and Ge's 3d. Of the shifts in the first two groups, O's 12 were 0.50 eV (32.1%) off. As a test of the frozen core, HSE06's shifts between gas molecules were set against all-electron ΔSCF in PySCF: P 2p was, on average over 2 shifts, 0.44 eV (8%) too large; O 1s was, on average over 15 shifts, 0.02 eV (1%) off. In r²SCAN, a cell of twice the area moved six shifts in three clean stacks by up to 0.04 eV (4% of a shift of 1 eV), and a 4 × 4 mesh of k-points by up to 0.01. A shift between two layers includes this model's interface dipole. Its error can only be judged from the band offsets, which have the functional's own error too. Over this study's defects the size checks average 0.02, 0.03 and 0.07 eV at charges 0, ±1 and ±2 (about 9, 3 and 6% of the initial-state changes), though far-reaching forms have none. At ±3 and ±4, where few have one, the correction for the defect's images averages 0.4 eV (25%). No higher charge has one, so those are the least sure. ", "conventions": "A shift is positive where the binding energy is higher, and counts from a layer's mean line in the clean stack: O 1s from that of the amorphous SiO₂. A mean line is that of the layer's regular inner atoms, with their mean initial state and the mean screening of up to three of them. A shift's initial-state part is that of the core's Kohn–Sham level in the ground state, and its final-state part is the rest, which comes from how the hole is screened. Each binding energy is calculated as a difference from the same line in a gas, and put on an absolute scale by the measured P 2p₃/₂ at 136.87 eV in PH₃ (as given in Perry, J. Am. Chem. Soc., 97, 4899, 1975, on an old scale that is probably about 0.2 eV low) and O 1s at 539.9 eV in H₂O (as given in Huang, J. Chem. Theory Comput., 20, 7990, 2024). A shift uses no measured value. The valence edge of Si₀.₇₅Ge₀.₂₅ is its bulk's, at the layer's middle in the clean stack, in each functional's own bands, and a crystal's includes spin–orbit coupling. Its distance from this cell's last filled level is our DFT code's, with r²SCAN's for PBEsol. A measurement from the Fermi level is higher by that level's height over the edge. An IAO charge is an atom's charge in our DFT code's intrinsic atomic orbitals, in HSE06, without the hole. Atoms keep their numbers in the clean stack. A depth counts from the plane that divides two layers, which an interface's own atoms can lie on either side of. Both interfaces are strained Si₀.₇₅Ge₀.₂₅(110) under SiO₂. Added atoms follow the last. A change is an atom's binding energy with the defect, less its own in the clean stack. Places in Å count from the defect's centre, with z across the layers.", "mean_lines_of_the_clean_stack": [{"line": "O 1s", "layer": "amorphous SiO₂", "inner_atoms": 34, "of_which_a_hole_counts_in_the_mean": 3, "shift_eV": "the zero", "O 1s binding energy from the valence edge of Si₀.₇₅Ge₀.₂₅, eV": {"HSE06": 532.33, "r²SCAN": 532.63, "PBEsol": 532.78}, "standard_deviation_of_their_initial_state_shifts_in_PBEsol_eV": 0.12, "slope_of_the_layer's_initial_state_shifts_along_z_in_PBEsol_eV_per_nm": 0.03, "part of the line that is screening by the other layers, in the continuum model, eV": -0.22}], "the_same_atoms_in_the_clean_stack": [{"atom": "O208", "place": "4.1 Å into the amorphous SiO₂ from interface 2", "bonds_angstrom": {"Si147": 1.593, "Si126": 1.597}, "bond_angles_degrees": [164], "iao_charge": -0.93, "O 1s shift, eV": {"HSE06": -0.25, "r²SCAN": -0.22, "PBEsol": -0.22}, "parts_of_PBEsol's_shift_eV": {"initial_state": -0.22, "final_state": 0.0}}, {"atom": "O172", "place": "2.8 Å into the amorphous SiO₂ from interface 2", "bonds_angstrom": {"Si143": 1.591, "Si126": 1.614}, "bond_angles_degrees": [141], "iao_charge": -0.92, "O 1s shift, eV": {"HSE06": -0.08, "r²SCAN": -0.07, "PBEsol": -0.08}, "parts_of_PBEsol's_shift_eV": {"initial_state": 0.03, "final_state": -0.11}}], "with_the_defect": [{"charge": "0", "net_spin_moment_mu_B": 0, "Fermi levels at which our DFT code's HSE06 has it lowest of the charges that stayed at the defect, in eV over the valence edge of Si₀.₇₅Ge₀.₂₅ where that layer comes nearest, in a gap of 0.9 eV": [0.0, 0.9], "place": "4.3 Å into the amorphous SiO₂ from interface 2", "new_bonds_angstrom": {"O172–P232": 1.61, "O204–P232": 1.64, "O208–P232": 1.59}, "atoms_with_a_hole": [{"atom": "P232", "which": "added", "place": "4.3 Å into the amorphous SiO₂ from interface 2", "bonds_angstrom": {"O208": 1.594, "O172": 1.605, "O204": 1.639}, "bond_angles_degrees": [95, 98, 100], "iao_charge": 1.32, "P 2p₃/₂ binding energy from the valence edge of Si₀.₇₅Ge₀.₂₅, eV": {"HSE06": 132.97, "r²SCAN": 133.11, "PBEsol": 133.04}}, {"atom": "O208", "which": "bonded to the added P", "place": "3.9 Å into the amorphous SiO₂ from interface 2", "bonds_angstrom": {"P232": 1.594, "Si147": 1.599}, "bond_angles_degrees": [159], "iao_charge": -0.88, "O 1s shift, eV": {"HSE06": -0.25, "r²SCAN": -0.21, "PBEsol": -0.21}, "parts_of_PBEsol's_shift_eV": {"initial_state": 0.06, "final_state": -0.27}, "change_eV": {"HSE06": 0.0, "r²SCAN": 0.01, "PBEsol": 0.01}, "parts_of_PBEsol's_change_eV": {"initial_state": 0.28, "final_state": -0.27}}, {"atom": "O172", "which": "bonded to the added P", "place": "3.0 Å into the amorphous SiO₂ from interface 2", "bonds_angstrom": {"Si143": 1.596, "P232": 1.605}, "bond_angles_degrees": [148], "iao_charge": -0.87, "O 1s shift, eV": {"HSE06": -0.08, "r²SCAN": -0.05, "PBEsol": -0.06}, "parts_of_PBEsol's_shift_eV": {"initial_state": 0.27, "final_state": -0.33}, "change_eV": {"HSE06": 0.0, "r²SCAN": 0.01, "PBEsol": 0.02}, "parts_of_PBEsol's_change_eV": {"initial_state": 0.23, "final_state": -0.21}}], "near_atoms_angstrom": {"P232": [0.0, 0.0, 0.0], "O208": [-1.16, -0.99, 0.45], "O172": [0.82, -0.1, 1.38], "O204": [0.86, -1.05, -0.92], "Si139": [0.52, -1.29, -2.49], "Si143": [2.24, -0.19, 2.1], "Si147": [-2.55, -1.79, 0.39], "O194": [0.33, 0.15, -3.15], "O210": [-0.88, -2.08, -2.65], "O164": [1.45, 3.32, 0.71], "O212": [3.19, 1.03, 1.62], "O215": [-3.62, -0.89, -0.42], "O199": [3.01, -1.57, 1.75], "O203": [-2.35, -3.21, -0.35], "O196": [-2.94, 2.05, 1.9], "O169": [-2.87, -2.19, 1.93], "O218": [-0.75, 3.39, 2.17]}, "PBEsol's initial-state changes of the near atoms' lines, with no hole, eV": {"O208 1s": 0.28, "O172 1s": 0.23, "O204 1s": 0.27, "Si139 2p": 0.1, "Si143 2p": 0.1, "Si147 2p": 0.09, "O194 1s": 0.01, "O210 1s": 0.07, "O164 1s": -0.04, "O212 1s": -0.01, "O215 1s": 0.14, "O199 1s": 0.02, "O203 1s": 0.0, "O196 1s": -0.01, "O169 1s": -0.01, "O218 1s": -0.03}}], "agreement_of_the_functionals_on_the_changes": {"margin": 0.1, "all methods": {"on_each_atom's_sign": {"agree": 0, "disagree": 0, "too_close_to_tell": 2}, "on_each_pair's_order": {"agree": 0, "disagree": 0, "too_close_to_tell": 1}}, "r²SCAN against HSE06": {"on_each_atom's_sign": {"agree": 0, "disagree": 0, "too_close_to_tell": 2}, "on_each_pair's_order": {"agree": 0, "disagree": 0, "too_close_to_tell": 1}, "mean_difference": 0.01, "mean_absolute_difference_as_percent_of_the_mean_size": null, "mean_absolute_difference_in_changes_between_atoms_as_percent_of_their_mean_size": null}, "PBEsol against HSE06": {"on_each_atom's_sign": {"agree": 0, "disagree": 0, "too_close_to_tell": 2}, "on_each_pair's_order": {"agree": 0, "disagree": 0, "too_close_to_tell": 1}, "mean_difference": 0.015, "mean_absolute_difference_as_percent_of_the_mean_size": null, "mean_absolute_difference_in_changes_between_atoms_as_percent_of_their_mean_size": null}}, "median minutes for one hole on 32 CPUs, with each functional starting from the last one's orbitals": {"PBEsol": 4.0, "r²SCAN": 4.9, "HSE06": 23.9}, "run_times": ["single points of the ground state in VASP, in PBEsol, then r²SCAN, then HSE06, 2 runs (230 to 231 atoms): 2,141 to 2,427 s each on 32 vCPUs (AMD EPYC).", "single points with a core hole in VASP, in PBEsol, then r²SCAN, then HSE06, 8 runs (230 to 231 atoms): 1,490 to 2,457 s each on 32 vCPUs (AMD EPYC, Intel Xeon)."]}